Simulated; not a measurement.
{"formula": "CuZnW2O8", "space_group": "P1", "property": "electric field gradients and quadrupole couplings", "method": {"name": "r²SCAN+U (U = 3 eV on Cu and 3 eV on W)", "program": "dft", "known_error": "In our tests on 74 crystals, none a known magnet or with a U, 83 quadrupole couplings lay typically 10% from the measured ones, but small ones can be far off, and in four salts with nearly degenerate d orbitals Fe's Mössbauer splittings were mostly 1.6 to 3 times too large."}, "notes": ["The gradients are for atoms at rest. Vzz is the tensor's principal value of largest size. A coupling is the size of eQVzz/h, for the isotope's tabulated quadrupole moment Q (Stone, IAEA, INDC(NDS)-0833, 2021). A site's number counts its element's sites in the structure's order.", "Spin–orbit coupling is left out, which can move the gradients at and beside W. In our tests it moved some heavy elements' by next to nothing, and Bi's in Bi₂Se₃ by over half.", "We haven't compared a gradient at W1 and W2 with measurement, so the known error doesn't cover it.", "The gradients are those of the magnetic state, whose order, uneven filling of the orbitals or slight distortion can give a site a gradient or an asymmetry that the structure's symmetry forbids. Where it makes a site's atoms differ, the largest is given. An NQR line leaves out the hyperfine field of that order, which would split it.", "The remaining notes are on the crystal's structure and ground state.", "In our tests on ten oxides and oxychlorides of divalent Cu, the gap in r²SCAN with a U missed measured ones by 0.4 eV on average, and was from 1.0 too narrow to 0.4 too wide.", "r²SCAN+U can choose the wrong magnetic order, or give one to a crystal that really has none."], "caution": "Some of these results are doubtful; see the notes after them.", "values": {"sites": {"Cu": {"Vzz_1e21_V_per_m2": -21.8, "asymmetry": 0.11, "Vzz_axis": "at 87° to its shortest bond (to O)", "isotope": "63Cu", "quadrupole_coupling_size_MHz": 116, "highest_NQR_line_MHz": 58.1}, "Zn": {"Vzz_1e21_V_per_m2": 3.91, "asymmetry": 0.35, "isotope": "67Zn", "quadrupole_coupling_size_MHz": 11.5, "highest_NQR_line_MHz": 3.38}, "W1": {"Vzz_1e21_V_per_m2": 25.5, "asymmetry": 0.26}, "W2": {"Vzz_1e21_V_per_m2": 18.0, "asymmetry": 0.49}, "O1": {"Vzz_1e21_V_per_m2": -3.29, "asymmetry": 0.59, "isotope": "17O", "quadrupole_coupling_size_MHz": 2.03, "highest_NQR_line_MHz": 0.576}, "O2": {"Vzz_1e21_V_per_m2": 3.12, "asymmetry": 0.78, "isotope": "17O", "quadrupole_coupling_size_MHz": 1.93, "highest_NQR_line_MHz": 0.529}, "O3": {"Vzz_1e21_V_per_m2": -5.36, "asymmetry": 0.42, "isotope": "17O", "quadrupole_coupling_size_MHz": 3.32, "highest_NQR_line_MHz": 0.963}, "O4": {"Vzz_1e21_V_per_m2": -3.21, "asymmetry": 0.53, "isotope": "17O", "quadrupole_coupling_size_MHz": 1.99, "highest_NQR_line_MHz": 0.569}, "O5": {"Vzz_1e21_V_per_m2": -4.11, "asymmetry": 0.78, "isotope": "17O", "quadrupole_coupling_size_MHz": 2.54, "highest_NQR_line_MHz": 0.698}, "O6": {"Vzz_1e21_V_per_m2": -6.08, "asymmetry": 0.6, "isotope": "17O", "quadrupole_coupling_size_MHz": 3.76, "highest_NQR_line_MHz": 1.06}, "O7": {"Vzz_1e21_V_per_m2": 1.78, "asymmetry": 0.94, "isotope": "17O", "quadrupole_coupling_size_MHz": 1.1, "highest_NQR_line_MHz": 0.295}, "O8": {"Vzz_1e21_V_per_m2": -3.23, "asymmetry": 0.54, "isotope": "17O", "quadrupole_coupling_size_MHz": 2.0, "highest_NQR_line_MHz": 0.57}}}, "structure": {"cell": {"a": 4.691, "b": 4.892, "c": 5.8, "alpha": 88.88, "beta": 85.51, "gamma": 88.18}, "sites": [["Cu", "1a", 0, 0, 0], ["Zn", "1a", 0.9915, 0.486, 0.6513], ["W", "1a", 0.4924, 0.5074, 0.1587], ["W", "1a", 0.5102, 0, 0.5165], ["O", "1a", 0.2386, 0.1494, 0.7234], ["O", "1a", 0.2485, 0.6681, 0.9746], ["O", "1a", 0.2879, 0.688, 0.4491], ["O", "1a", 0.2894, 0.2007, 0.2479], ["O", "1a", 0.7209, 0.3126, 0.4417], ["O", "1a", 0.72, 0.8218, 0.2222], ["O", "1a", 0.7499, 0.8319, 0.6974], ["O", "1a", 0.7651, 0.3418, 0.9642]], "relaxed_in": "r²SCAN+U (U = 3 eV on Cu and 3 eV on W)", "starting_structure": "a calculated one from the Materials Project"}, "ground_state": {"method": "r²SCAN+U", "program": "dft", "energy_above_hull_meV_per_atom": 5, "magnetic_order": "antiferromagnetic"}, "notes_on_the_results": {"notes": ["By Löwdin's projections, Cu's d orbitals hold 9.21 electrons, and dxy + dx²−y² − (dxz + dyz)/2 − dz² is −0.71, with z along the axis of Vzz. These counts move charge from anions to cations, so they compare only between sites with like neighbours, and to about 0.03 electron. A positive imbalance makes Vzz more positive, but uneven p orbitals, which aren't counted, often outweigh it.", "Where the asymmetry is near 1, Vzz's sign and axis say little.", "The remaining notes are on the crystal's structure and ground state.", "The electrons with a U may settle in several states, and this is the lowest that a search found in this cell."]}, "run_times": {"this_property": ["r²SCAN+U single point with electric field gradients (24 atoms, 144 k-points, spin-polarised): 61 s on 16 vCPUs (AMD EPYC).", "r²SCAN+U single point (24 atoms, 144 k-points, spin-polarised): 73 s on 16 vCPUs (AMD EPYC).", "Together these used 36 vCPU-minutes."]}}